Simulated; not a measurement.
{"formula": "Ba2BiSb", "space_group": "Amm2", "property": "band gap", "method": {"name": "HSE06, without phonons or spin–orbit coupling, but for the values that name the coupling", "program": "dft", "known_error": "In our tests HSE06 closed several narrow gaps, of up to 0.3 eV, and an optical one of 0.75 eV. A zero can also be false where the real crystal has a lower symmetry."}, "values": {"band_gap_eV": 0.0, "band_gap_with_spin_orbit_eV": 0.0}, "structure": {"cell": {"a": 7.31, "b": 4.83, "c": 18.382}, "sites": [["Ba", "2a", 0, 0, 0], ["Ba", "2a", 0, 0, 0.2465], ["Ba", "2b", 0.5, 0, 0.0443], ["Ba", "2b", 0.5, 0, 0.7908], ["Bi", "4c", 0.2884, 0, 0.4047], ["Sb", "4c", 0.199, 0, 0.6352]], "relaxed_in": "r²SCAN+rVV10", "starting_structure": "a calculated one from the Alexandria database"}, "ground_state": {"method": "r²SCAN+rVV10", "program": "dft", "energy_above_hull_meV_per_atom": 73, "band_gap_eV": 0.0, "band_gap_with_spin_orbit_eV": 0.0, "magnetic_order": "none"}, "notes_on_the_results": {"notes": ["The valence and conduction bands overlap, by at least 0.34 eV.", "When HSE06 is made self-consistent with spin–orbit coupling, any gap is still under 0.05 eV.", "The remaining notes are on the crystal's structure and ground state.", "Spin–orbit coupling takes the ground state's density of states at the Fermi level from 0.25 to 0.31 per eV per atom."]}, "run_times": {"this_property": ["HSE06 single point (8 atoms, 48 k-points): 20 s on 16 vCPUs (AMD EPYC).", "HSE06+SOC single point with band energies (8 atoms, 48 k-points, bands at 1 k-point): 88 s on 32 vCPUs (AMD EPYC).", "Together these used 52 vCPU-minutes."]}}